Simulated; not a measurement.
{"title": "Diffusion of Re through OsAl, by Os vacancies", "series": ["Guests in OsAl, on the Os site", "Re in intermetallic compounds, on a host atom's site"], "method": "Plane-wave PAW DFT in our DFT code, in a neutral periodic cell of the ideal crystal, of fixed size, at 0 K, with no zero-point energy or spin–orbit coupling. The learned potential PET-MAD-S 1.6 proposed starting structures, and gives none of the values. r²SCAN relaxed them with quicker settings: a 2×2×2 k-mesh, a smearing of 0.2 eV, coarser grids, larger cores for a host's late metals, and plane waves that fade out around 390 eV. r²SCAN's energies are single points at those structures, on a 5×5×5 mesh (interpolated from a coarser one) with that cutoff at 570 eV and a search for lower electronic and magnetic states, and are extrapolated from a smearing of 0.1 eV to none. PBEsol, RPBE and optB86b-vdW gave single points on the coarse mesh, with spin only where r²SCAN has moments and with those structures stretched to each one's own lattice, and take r²SCAN's correction for the mesh.", "search": "The potential found 10 forms and tried 46 paths between them. r²SCAN then made 8 relaxations, screened the saddles that could matter by single points, and made 4 climbing-image elastic bands, from bent starts. No saddle's vibrations were calculated. The search allows one vacancy, within 5.4 Å of the guest, and at most one host atom on a wrong site, so it leaves out clusters of vacancies. This is diffusion through the perfect lattice, while in a real film grain boundaries are often much faster.", "definitions": "The migration barrier is the highest saddle of the lowest path found on which the guest can travel without end, over the defect's lowest form. The pair has to travel as a whole, so the vacancy must also get round the guest, or leave it and come back. A binding energy is positive where the two attract. The activation energies are the highest saddle over the lone guest on its site, with and without the cost of making the vacancy, and hold at low temperature while few guests are paired. But where a vacancy costs less than the binding energy, most guests on these sites are paired in equilibrium, so the one with equilibrium vacancies counts from the pair, and equals the migration barrier. Clusters aren't allowed for. A guest that prefers another sort of site has to pay that difference too. A removed host atom goes to a reservoir at either of two limits. Each is where the host meets that pure element (hexagonal close-packed Os; face-centred cubic Al) or, if that comes first, where the other element's vacancies cost nothing. Each method has its own limits, which are named as in r²SCAN. These are outer bounds, which ignore antisites, the host's other compounds and any that the guest would form. A relaxation volume is by how much the defect would swell a free crystal, and directions are on the conventional cell's three axes.", "known_errors": "Against measurements, the main method's activation energies with equilibrium vacancies, taken at a pure element's chemical potential or midway between the two and not at these records' narrower limits, were 51% off on average (2.25 eV, and at worst 101% too high, for Mo in MoSi₂) for 10 cases in TiC, ZrC, NbC, NiAl, MoSi₂, TiSi₂, CoSi₂ and TiN, and 9 were too high. That misses our mark for the values. The other functionals erred alike. The cell's size and the search's limits explain a part. The rest, which wasn't tested, is probably that real samples are off stoichiometry, and diffuse by clusters of defects or along boundaries. So diffusion in a real film may be many decades faster. The barrier wasn't checked apart from the other terms. In tests, a final mesh 1.6 times as dense moved 9 barriers by 0.01 eV on average (0.4% of their size, and 0.03 eV at most), and 21 vacancies' formation energies by 0.03 eV on average (1.4% of their size, and 0.13 eV at most). Cells of twice the size moved 14 barriers by 0.09 eV on average (3.0% of their size, and 0.39 eV at most), and 12 vacancies' formation energies by 0.07 eV on average (2.3% of their size, and 0.29 eV at most). VASP in our DFT code's place moved 7 barriers by 0.01 eV on average (0.3% of their size, and 0.02 eV at most), and 4 vacancies' formation energies by 0.01 eV on average (0.3% of their size, and 0.02 eV at most). The search can miss a lower path or form. Of 53 routes that a test searched again, twice as hard and with other potentials, 4 ended with a saddle or a resting form over 0.1 eV lower, and 2 with one that much higher, by up to 23% of the barrier. Binding energies are less sure in proportion. The denser mesh moved 7 of them by 0.03 eV on average (9% of their size, and 0.06 eV at most), and the larger cells moved 10 by 0.04 eV (10%, and 0.14 eV at most).", "doubts": ["Some of these results are doubtful; see the notes after them."], "host": {"name": "OsAl", "structure": "CsCl type", "space_group": "Pm-3m (221)", "r²SCAN lattice constants, Å": [2.998, 2.998, 2.998], "r²SCAN bulk modulus, GPa": 253, "supercell": "108 sites, at least 12.72 Å from their images", "formation energy, eV per atom": {"r²SCAN": -0.44, "PBEsol": -0.35, "RPBE": -0.36, "optB86b-vdW": -0.37}, "r²SCAN mean Bader charges, e": {"Os": -2.29, "Al": 2.29}, "r²SCAN chemical potentials, in eV from the pure elements'": {"Os-rich": {"Os": 0.0, "Al": -0.89}, "Al-rich": {"Os": -0.89, "Al": 0.0}}}, "values": {"migration barrier, eV": {"r²SCAN": 2.96, "PBEsol": 2.89, "RPBE": 2.68, "optB86b-vdW": 2.66}, "vacancy's formation energy, eV": {"against pure Os": {"r²SCAN": 1.46, "PBEsol": 1.39, "RPBE": 1.25, "optB86b-vdW": 1.36}, "Os-rich": {"r²SCAN": 1.46, "PBEsol": 1.39, "RPBE": 1.25, "optB86b-vdW": 1.36}, "Al-rich": {"r²SCAN": 0.57, "PBEsol": 0.69, "RPBE": 0.53, "optB86b-vdW": 0.63}}, "activation energy with equilibrium vacancies, eV": {"Os-rich": {"r²SCAN": 4.2, "PBEsol": 4.3, "RPBE": 3.89, "optB86b-vdW": 4.07}, "Al-rich": {"r²SCAN": 3.31, "PBEsol": 3.59, "RPBE": 3.16, "optB86b-vdW": 3.34}}, "binding energy of the lowest pair, eV": {"r²SCAN": 0.22, "PBEsol": -0.02, "RPBE": 0.05, "optB86b-vdW": -0.05}, "activation energy at a fixed concentration of vacancies, eV": {"r²SCAN": 2.74, "PBEsol": 2.91, "RPBE": 2.64, "optB86b-vdW": 2.71}, "r²SCAN binding energy of a pair 5.19 Å apart, partly with the quicker settings, eV": 0.01, "the path's highest hop that moves the guest": {"in which": "an atom of Al moves 2.61 Å and the guest moves 2.33 Å", "its top over the lowest pair, eV": {"r²SCAN": 2.33, "PBEsol": 2.16, "RPBE": 2.04, "optB86b-vdW": 2.06}}, "directions": "That barrier is for travel in all three dimensions.", "agreement": "r²SCAN, PBEsol, RPBE and optB86b-vdW put the migration barrier from 2.66 to 2.96 eV, a spread of 10% of r²SCAN's value."}, "rates": {"about": "Each is log₁₀ of a rate in s⁻¹, as ν exp(−E/kT) with that functional's energy. ν is 2.8 THz, the frequency in a sine-shaped well of the limiting hop's r²SCAN height, length and mass. That leaves out the entropy and the number of equivalent hops, which can add two or more decades, and an error of 0.1 eV is 0.75 decades at 400 °C.", "one pair's passages over the highest saddle": {"100 °C": {"r²SCAN": -27.5, "PBEsol": -26.6, "RPBE": -23.8, "optB86b-vdW": -23.5}, "400 °C": {"r²SCAN": -9.7, "PBEsol": -9.2, "RPBE": -7.7, "optB86b-vdW": -7.5}, "800 °C": {"r²SCAN": -1.4, "PBEsol": -1.1, "RPBE": -0.2, "optB86b-vdW": -0.1}}}, "the lowest form, in r²SCAN": {"form": "The guest is on a site of Al, 0.16 Å from its centre. Empty or shared site: Os (2.4 Å from the guest). An atom of Al (2.7 Å from the guest) stands on a site of Os.", "guest's nearest atoms' distances, Å": {"Os": [2.5, 2.51, 2.52, 2.64, 2.68, 2.68], "Al": [2.69, 2.91, 2.92, 2.92, 3.13, 3.14, 3.15]}, "guest's Bader charge, e": 0.01, "guest's Bader volume, Å³": 17.0, "guest's moment, μB": 0.0, "relaxation volume, Å³": 2.0, "atoms around the guest (x y z from it, Å)": "Os 1.57 -1.38 -1.38; Os -1.37 -1.38 1.58; Os -1.39 1.58 -1.39; Os 1.53 1.51 1.54; Os -1.43 1.62 1.58; Os 1.58 1.62 -1.43; Al 1.61 -1.43 1.62; Al 0.06 0.08 -2.91; Al -0.01 -2.92 -0.01; Al -2.92 0.08 0.07; Al 0.09 3.13 0.09; Al 0.02 0.17 3.14; Al 3.14 0.16 0.03"}, "the highest saddle, in r²SCAN": {"on a hop in which": "an atom of Os moves 3.08 Å", "that atom's nearest atoms' distances, Å": {"Al": [2.41, 2.41, 2.41, 2.41]}, "guest's nearest atoms' distances, Å": {"Al": [2.56, 2.56, 2.63, 2.64, 2.69, 2.71, 2.74, 2.74], "Os": [2.6, 2.82, 2.84, 3.07, 3.08, 3.29]}, "guest's Bader charge, e": -1.42, "guest's Bader volume, Å³": 20.9, "guest's moment, μB": 0.0, "relaxation volume, Å³": 3.6, "atoms around the guest (x y z from it, Å)": "Al -1.70 1.34 1.36; Al 1.41 -1.52 -1.51; Os 2.59 0.11 0.12; Al 1.33 1.71 -1.49; Al 1.33 -1.50 1.71; Al -1.76 -1.44 -1.43; Al 1.18 1.72 1.73; Al -1.74 1.56 -1.42; Al -1.74 -1.43 1.56; Os -0.20 0.07 -2.82; Os -0.19 -2.84 0.07; Os -0.27 3.05 0.09; Os -0.27 0.08 3.07; Os -3.29 0.03 0.04"}, "path": {"about": "Energies here are r²SCAN's with the quicker settings, over form A, which is the lowest with the final ones. These hops can be repeated without end, and each round advances the guest by 2.12 Å along [0 1 -1] on average.", "forms": {"A": {"energy, eV": 0.0, "form": "The guest is on a site of Al, 0.16 Å from its centre. Empty or shared site: Os (2.4 Å from the guest). An atom of Al (2.7 Å from the guest) stands on a site of Os."}, "B": {"energy, eV": 0.14, "form": "The guest is on a site of Os, 0.14 Å from its centre. Empty site: Os (4.1 Å from the guest)."}, "C": {"energy, eV": 0.21, "form": "The guest is on a site of Os, 0.03 Å from its centre. Empty site: Os (5.2 Å from the guest)."}}, "hops": [{"from": "A", "to": "B", "in which": "an atom of Al moves 2.61 Å and the guest moves 2.33 Å", "top, eV": 2.34}, {"from": "B", "to": "C", "in which": "an atom of Os moves 3.08 Å", "top, eV": 3.0}, {"from": "C", "to": "B", "in which": "an atom of Os moves 3.08 Å", "top, eV": 3.0}, {"from": "B", "to": "A", "in which": "an atom of Al moves 2.61 Å and the guest moves 2.33 Å", "top, eV": 2.34}, {"from": "A", "to": "A", "in which": "an atom of Al moves 2.52 Å and an atom of Al moves 2.52 Å", "top, eV": 1.66}]}, "notes_on_the_results": {"doubts": ["A host atom's hop limits the path, and atoms can take wrong sites well under its top. Cycles with two host atoms on wrong sites weren't tried, so the barrier is an upper bound.", "The host's atoms are arranged otherwise in the lowest pair than round the lone vacancy. The other methods take r²SCAN's choice for each, which may itself make their binding energies differ."]}, "run_times": ["r²SCAN relaxation of the perfect supercell, in our DFT code (108 atoms): 31 s on 16 vCPUs (AMD EPYC).", "r²SCAN single points at the full cutoff, on the fine mesh with a search for lower electronic states, and on the coarse mesh, in our DFT code, 6 runs (107 to 108 atoms): 36 to 45 s each on one H100.", "single points in PBEsol, RPBE, optB86b-vdW, in our DFT code, 4 runs (107 to 108 atoms): 11 to 25 s each on one H100.", "relaxations of a reference crystal or molecule in each functional, in our DFT code, 8 runs (1 to 2 atoms): 6 to 21 s each on 8 vCPUs (AMD EPYC).", "a search for forms and paths with the learned potential PET-MAD-S 1.6, which only proposes structures (107 atoms): 633 s on 8 vCPUs (Intel Xeon).", "a stretch of the search for the lowest path, which is many r²SCAN relaxations and elastic bands, in our DFT code (107 atoms): 87 s on one H100.", "a search for single sites' forms with the learned potential PET-MAD-S 1.6, which only proposes structures, 2 runs (107 to 108 atoms): 53 to 306 s each on 4 vCPUs (Intel Xeon).", "r²SCAN relaxations of one site, in our DFT code, 2 runs (107 to 108 atoms): 28 to 200 s each on 8 vCPUs (AMD EPYC, AMD EPYC 9755)."]}